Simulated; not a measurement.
{"formula": "Sc2InAl", "space_group": "Cmmm", "property": "a calculation that gave no result", "of": {"calculation": "magnetocrystalline anisotropy", "settings": {"functional": "r2SCAN", "self-consistent": false}}, "method": {"name": "magnetocrystalline anisotropy, for the crystal as relaxed in r²SCAN", "program": "dft"}, "notes": ["The remaining notes are on the crystal's structure and ground state.", "r²SCAN can give a metal moments that are too large, or that the real one lacks, and can choose the wrong order."], "caution": "The crystal's structure or ground state is in some doubt; see the notes after the results.", "structure": {"cell": {"a": 6.21, "b": 8.56, "c": 3.136}, "sites": [["Sc", "4e", 0.25, 0.25, 0], ["In", "2c", 0.5, 0, 0.5], ["Al", "2d", 0, 0, 0.5]], "relaxed_in": "r²SCAN", "starting_structure": "a calculated one from the Alexandria database"}, "ground_state": {"method": "r²SCAN", "program": "dft", "energy_above_hull_meV_per_atom": 22, "magnetic_order": "antiferromagnetic", "kind_of_order_is_decided_in_this_method": false}, "notes_on_the_results": {"notes": ["The anisotropy is not settled, since the spins' response to spin–orbit coupling could not be solved.", "The remaining notes are on the crystal's structure and ground state.", "Another structure of this formula, one from Alexandria in space group P4/mmm, lies 13 meV per atom below the crystal.", "The magnetic order is undecided, since the lowest states are too close to rank with confidence."]}, "run_times": {"this_calculation": ["r²SCAN single point with force-theorem magnetic anisotropy, stopped by an error (8 atoms, 216 k-points, spin-polarised): 12 s on 16 vCPUs (AMD EPYC)."]}}